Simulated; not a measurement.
{"formula": "Sr2Zn5Si3", "space_group": "P4mm", "property": "orbital make-up of the electronic states", "method": {"name": "r²SCAN, with Löwdin's projections of the states", "program": "our DFT code", "known_error": "In our tests on 61 crystals, our DFT code and VASP agreed within 0.05 eV on a centre and 1 point on a share nine times in ten, but another choice of orbitals often changes a share by 10 to 60% of itself, and typically moves a centre by 0.1 eV, or by 0.3 for an early metal's d and 0.7 for a metal's p."}, "notes": ["Our DFT code projects the states on free atoms' orbitals, made orthogonal by Löwdin's method, and our own script averages over energy, so counts and shares are approximate.", "A shell's centre is the mean energy of the middle 80% of its filled states, over all its element's atoms, and its marks are the means around their 10% and 90% points. Its count includes its share of the bonds, so a formally empty shell has one too.", "In our tests against measurement (in arXiv:1505.05245 and arXiv:2007.11150), r²SCAN put the d states of Zn and Cd 1.6 to 3.2 eV too high.", "Energies are from the Fermi level, and states are counted down to −17 eV. A shell may have gaps between its marks, so its centre is a mean and needn't be a level. Weight in a distant band can pull a mark far out, and the centre too.", "Densities of states are of both spins, and are converged to about 5%, except beside narrow peaks and in dips. Those at the Fermi level are averaged over about 0.1 eV, so beside a steep edge they take in its tail.", "The rest of the states lies in shells that aren't named, such as most elements' outer s, or in no orbital, as between the atoms. Most metals' empty p shells aren't projected on, so their neighbours' counts and shares take in part of that weight.", "The empty d shell of Sr is projected on for the shares, and not for the counts.", "The d shell of Sr is wide enough to take in part of the neighbours' states, so its weight at the Fermi level can be too high."], "values": {"filled_shells": {"Zn 3d": {"electrons_per_atom": 10.0, "centre_eV": -7.58, "lower_mark_eV": -8.0, "upper_mark_eV": -7.1}, "Si 3p": {"electrons_per_atom": 4.0, "centre_eV": -2.94, "lower_mark_eV": -6.6, "upper_mark_eV": -0.8}}, "states_at_the_fermi_level_per_eV_per_atom": 0.25, "mean_states_per_eV_per_atom_in_ranges_from_the_fermi_level": {"−1.5 to 0 eV": 0.35, "−0.3 to 0 eV": 0.28, "0 to 0.3 eV": 0.21, "0 to 1.5 eV": 0.21}, "shares_at_the_fermi_level_percent": {"Si 3p": 40, "Sr 4d": 25, "Zn 3d": 2, "the rest": 32}, "states_at_the_fermi_level_per_eV_per_atom_of_its_element": {"Sr 4d": 0.32, "Zn 3d": 0.011, "Si 3p": 0.34}}, "structure": {"cell": {"a": 4.244, "c": 10.594}, "sites": [["Sr", "1a", 0, 0, 0], ["Sr", "1b", 0.5, 0.5, 0.4931], ["Zn", "1a", 0, 0, 0.6123], ["Zn", "2c", 0.5, 0, 0.2447], ["Zn", "2c", 0.5, 0, 0.7501], ["Si", "1a", 0, 0, 0.3778], ["Si", "1b", 0.5, 0.5, 0.1116], ["Si", "1b", 0.5, 0.5, 0.8832]], "relaxed_in": "r²SCAN", "starting_structure": "a calculated one from the Materials Project"}, "ground_state": {"method": "r²SCAN", "program": "our DFT code", "energy_above_hull_meV_per_atom": 4, "magnetic_order": "none"}, "notes_on_the_results": {"notes": ["Within 1.5 eV of the Fermi level the density of states, per eV and atom and averaged over about 0.1 eV, is highest (0.51) at −1.35 eV. Within 1.5 eV of the Fermi level it is lowest (0.13) at +0.50 eV."]}, "run_times": {"this_property": ["Our DFT code, r²SCAN single point with density of states, 2 runs (10 atoms, 324 k-points, 1,792-point k-mesh for the density of states): 24 to 32 s each on 16 vCPUs (AMD EPYC).", "Of these, the runs added for the analysis of the shells (methods run: r²SCAN) used 8.5 vCPU-minutes.", "Of these, the runs added for the analysis of the Fermi level (methods run: r²SCAN) used 6.4 vCPU-minutes.", "A calculation may also rest on runs that weren't added for it."]}}